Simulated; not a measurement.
{"formula": "Ag2Hg2US6", "space_group": "C2/m", "property": "electric field gradients and quadrupole couplings", "method": {"name": "r²SCAN+rVV10", "program": "dft", "known_error": "These runs use's own PAW data, which differ from the ground state's."}, "notes": ["The gradients are for atoms at rest. Vzz is the tensor's principal value of largest size. A coupling is the size of eQVzz/h, for the isotope's tabulated quadrupole moment Q (Stone, IAEA, INDC(NDS)-0833, 2021). A site's number counts its element's sites in the structure's order.", "Spin–orbit coupling is left out, which can move the gradients at and beside Hg and U. In our tests it moved some heavy elements' by next to nothing, and Bi's in Bi₂Se₃ by over half.", "We haven't compared a gradient at Hg with measurement, so the known error doesn't cover it.", "The remaining notes are on the crystal's structure and ground state.", "r²SCAN+rVV10 puts Cu's and Ag's filled d levels too high, so such a compound's gap is typically 0.6 to 1.1 eV too narrow, and can close.", "With spin–orbit coupling a gap in r²SCAN+rVV10 is usually too narrow, so it needn't be nearer the real one than the gap without."], "caution": "The crystal's structure or ground state is in some doubt; see the notes after the results.", "values": {"sites": {"Ag": {"Vzz_1e21_V_per_m2": 10.2, "asymmetry": 0.01}, "Hg": {"Vzz_1e21_V_per_m2": -55.0, "asymmetry": 0.15, "Vzz_axis": "towards a neighbouring S", "isotope": "201Hg", "quadrupole_coupling_size_MHz": 515, "highest_NQR_line_MHz": 258}, "U": {"Vzz_1e21_V_per_m2": null}, "S1": {"Vzz_1e21_V_per_m2": -5.28, "asymmetry": 0.11, "isotope": "33S", "quadrupole_coupling_size_MHz": 8.86, "highest_NQR_line_MHz": 4.44}, "S2": {"Vzz_1e21_V_per_m2": 10.8, "asymmetry": 0.19, "isotope": "33S", "quadrupole_coupling_size_MHz": 18.1, "highest_NQR_line_MHz": 9.08}}}, "structure": {"cell": {"a": 6.947, "b": 11.141, "c": 6.749, "beta": 102.51}, "sites": [["Ag", "4g", 0, 0.3183, 0], ["Hg", "4h", 0, 0.1564, 0.5], ["U", "2a", 0, 0, 0], ["S", "4i", 0.2817, 0, 0.8254], ["S", "8j", 0.1973, 0.1628, 0.2517]], "relaxed_in": "r²SCAN+rVV10", "starting_structure": "a calculated one from the Alexandria database"}, "ground_state": {"method": "r²SCAN+rVV10", "program": "dft", "energy_above_hull_meV_per_atom": 93, "magnetic_order": "none"}, "notes_on_the_results": {"notes": ["In 10²¹ V/m², Vzz comes out as −22.7 (asymmetry 0.09) at U. That isn't given as a value, since the f shell may be partly filled, and this calculation can't be relied on for which of its orbitals are filled.", "The remaining notes are on the crystal's structure and ground state.", "The crystal's relaxation moved far from the starting structure."]}, "run_times": {"this_property": ["r²SCAN+rVV10 single point with electric field gradients (11 atoms, 180 k-points): 31 s on 4 vCPUs (Intel Xeon)."]}}